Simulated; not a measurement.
{"formula": "RbMoO3(IO3)", "space_group": "Pna2_1", "property": "point defect", "of": {"defect": "interstitial O"}, "method": {"name": "HSE06 supercell at one k-point, with the atoms held where r²SCAN left them after a search in PBEsol, and corrected for its size", "program": "VASP 6.6.1, with our DFT code for the band gap and the permittivities, and pydefect 0.10.1 for the correction"}, "notes": ["Charges from +2 to −2 were calculated, in a supercell of 72 atoms whose images lie 10.7 Å apart. There, at one mean-value k-point, away from Γ, VASP relaxed 18 defect structures with PBEsol, and then, with r²SCAN, the best at each charge that the defect held. A relaxation stops, often at its first step in the second functional, once it is predicted to gain under 4 meV more in the first or 8 meV in the second, and that gain is counted. One that runs out of steps may have up to 50 meV left. The size correction (after Kumagai and Oba) uses a static permittivity of 9 to 22 by axis.", "VASP then ran HSE06 on six of the defect's structures and on the perfect cell, with the atoms held. Those are the states that were stable in r²SCAN or might become so, and the hybrid hasn't tested any other charge. The valence-band top is the perfect cell's highest level, moved by r²SCAN's step from its k-point to the true top, and the gap of 3.8 eV is HSE06's by our DFT code. These values leave out spin–orbit coupling, which hardly changes the ground state's gap.", "Each charge's spin was chosen at a k-point that splits degenerate levels, and in PBEsol unless another came close there, so a higher one may be the true one. Only its likeliest places were calculated, so a lower one may have been missed. Only the nearest neighbours are listed, so longer bonds may be left out.", "The remaining notes are on the crystal's structure and ground state.", "The gap in r²SCAN is typically 20 to 30% too narrow, by our tests."], "caution": "Some of these results are doubtful; see the notes after them.", "structure": {"cell": {"a": 7.744, "b": 10.315, "c": 7.38}, "sites": [["Rb", "4a", 0.0198, 0.1193, 0], ["Mo", "4a", 0.0073, 0.4697, 0.2326], ["I", "4a", 0.2219, 0.7407, 0.0678], ["O", "4a", 0.0611, 0.5183, 0.9744], ["O", "4a", 0.0717, 0.1556, 0.5623], ["O", "4a", 0.1319, 0.6516, 0.6687], ["O", "4a", 0.1359, 0.6596, 0.2705], ["O", "4a", 0.2016, 0.3916, 0.2653], ["O", "4a", 0.2193, 0.39, 0.684]], "relaxed_in": "r²SCAN", "starting_structure": "a measured one from the Crystallography Open Database"}, "values": {"host_band_gap_eV": 3.76, "stable_charges": [2, 1, 0, -2], "transition_levels": [{"charges": "+2/+1", "above_valence_band_eV": 1.59, "below_conduction_band_eV": 2.17}, {"charges": "+1/0", "above_valence_band_eV": 1.79, "below_conduction_band_eV": 1.96}, {"charges": "0/-2", "above_valence_band_eV": 2.39, "below_conduction_band_eV": 1.37}]}, "ground_state": {"method": "r²SCAN", "program": "our DFT code", "energy_above_hull_meV_per_atom": 0, "magnetic_order": "none"}, "notes_on_the_results": {"notes": ["As the Fermi level rises through the gap, the defect's charge goes from +2 to +1, then 0, then −2. (+2/+1) lies 1.59 eV above the valence-band top and 2.17 eV below the conduction-band bottom. (+1/0) lies 1.79 eV above the valence-band top and 1.96 eV below the conduction-band bottom. (0/−2) lies 2.39 eV above the valence-band top and 1.37 eV below the conduction-band bottom. It takes more than one electron at once (negative U), and there the charge −1 lies 0.70 eV higher.", "Counting from the valence-band top, the study from r²SCAN's energies, in the same gap, has (+2/+1) at 1.42 eV; (+1/0) at 1.70 eV; (0/−2) at 2.28 eV.", "At a charge of −2, it has 1 Mo at 1.70 Å, and one Mo atom has moved 0.9 Å towards it. At a charge of 0, it has 1 O at 1.48 Å. At a charge of +1, with one unpaired electron and 92% of the atoms' spin on two O, it has 1 O at 1.33 Å. At a charge of +2, with two unpaired electrons and 96% of the atoms' spin on two O, it has 1 O at 1.23 Å, and one I atom has moved 0.9 Å away from it.", "At a charge of +2, HSE06 leaves a force of 1.6 eV/Å, net of any in the perfect cell, on an atom, so that state might gain up to some tenths of an eV by relaxing.", "The charge +1 is stable by only 0.10 eV, which is within this method's error, so it may not be stable at all. In such a compound of Mo, HSE06's gap may be too wide as well as too narrow, and the levels' depths err with it."], "on_the_method": {"known_error": "This sort of defect wasn't checked systematically, but donors' levels deeper than 0.1 eV were 0.3 eV from measured ones on average, and anion vacancies' 0.5 eV."}}, "run_times": {"this_property": ["Our DFT code, r²SCAN single point (36 atoms, 3×3×3 k-mesh): 49 s on 4 vCPUs (Intel Xeon).", "Our DFT code, HSE06 single point with band energies (36 atoms, 3×3×3 k-mesh, bands at 2 k-points): 3.5 min on 32 vCPUs (Intel Xeon).", "Our DFT code, r²SCAN single point with band energies (36 atoms, 32 k-points, bands at 4 k-points): 21 s on 16 vCPUs (Intel Xeon).", "Our DFT code, r²SCAN DFPT Γ-point phonons, permittivity and Born charges with their ground state (36 atoms, 36 k-points, further k-points of its own for the field's response): 7.3 min on 16 vCPUs (Intel Xeon).", "pydefect, finite-size charge corrections, 30 runs: 2 to 4 s each on 4 vCPUs, summing to 68 s.", "Its runs, timed or not, include those on the perfect crystal, and the semilocal search for the defect's structures."]}}